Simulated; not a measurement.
{"conductor": "RhAl (CsCl type)", "grain_boundary": "asymmetric 46.4° boundary (12 -11 5)/(16 -3 -5) (Σ29)", "series": ["Asymmetric high-angle grain boundaries in RhAl (CsCl type)", "The asymmetric 46.4° boundary (12 -11 5)/(16 -3 -5) (Σ29) in cubic conductors"], "method_of_the_energies": "Plane-wave PAW DFT in our DFT code, at 0 K, without vibrations or spin–orbit coupling. The periodic cell has 356 atoms, and two boundaries about 16 Å apart, which an inversion makes alike. r²SCAN relaxed its atoms (to 0.015 eV/Å, on a coarser mesh, and without the program's test for saddles) and its third vector. The energies are single points on a mesh of 16 k-points in the whole zone, in a single layer along the normal, with a Gaussian smearing of 0.15 eV extrapolated to none, and with the search for lower electronic states on. Those in PBEsol and RPBE are on r²SCAN's structures, scaled evenly to each method's own bulk volume. The plane waves fade out smoothly around 450 eV in r²SCAN, 450 eV in PBEsol and 450 eV in RPBE. The boundary's energy is the excess over the perfect crystal, on the same k-points in the plane, so that much of their error cancels.", "method_of_the_resistance": "Landauer transmission at zero bias between two semi-infinite perfect crystals, from plane-wave PAW DFT in our DFT code, in r²SCAN, PBEsol and LAK (the meta-GGA of Lebeda, Aschebrock and Kümmel), all on one structure. The junction's potential comes from a slab of 522 atoms, with about 15 Å or more of each crystal, k-points that span 38 Å or more, a Gaussian smearing of 0.1 eV and no search for lower electronic states. Each crystal's potential comes from a bulk run of its own. The plane waves fade out smoothly around 450 eV in r²SCAN, 360 eV in PBEsol and 570 eV in LAK. The conductance per area, G, is averaged over the electrons' energies at 300 K, with the atoms at rest, and is summed over 38 inequivalent k-points in r²SCAN, on a fixed mesh of 12×6. With G₁ and G₂ the perfect crystals' ballistic conductances, the specific resistance is 1/G − (1/G₁ + 1/G₂)/2, a formula that takes the arriving electrons' directions to be randomised. 1 fΩ m² is 10⁻¹⁵ Ω m². The junction is one boundary of the periodic cell, cut midway to the next on each side, and not relaxed again. The program's second, refined self-consistent run was left out.", "structure_found_by": "Learned potentials only proposed the structures. 4 independent searches, and one more from their best, made 10,014 trials on the learned NEP89 and PET-MAD-XS, many with annealing, that varied the grains' slide and the boundary's number of atoms, and exchanged unlike atoms, at the crystal's own composition. The learned PET-MAD ranked the best, and another learned potential annealed the lowest again. r²SCAN relaxed 18 candidates, and this is the lowest that ended soundly, as the relaxation's mesh ranked them. No larger repeat was tried, and the search kept the boundary to a layer about 10 Å thick.", "tests": "These tests began from our usual meshes, which have a single layer of k-points along the normal. We tested one randomly drawn high-angle boundary in each of nine conductors, in r²SCAN. Grains about 1.7 times as thick changed the energy by at most 3%. Outside MoSi2, they changed the resistance by 4% in Cu and by under 2% in the rest. In six, 18 Å of each crystal in place of 11, and a finer sum over k-points, each changed the resistance by under 1%. MoSi2's changed by 7% with a longer slab and by 2% with a finer sum. Searches twice as long, from other seeds, changed the energy by at most 1.9% for eight boundaries in elemental metals and eight in compounds, but two of their resistances by 5 and 9%. For one boundary each in CoAl, RhAl, IrAl, NiSi and NiSi2, 22 Å of each crystal in place of 15 changed the resistance by at most 0.4%, though a crystal's potential had strayed by up to 0.5 eV. On 15 ordered grain boundaries in 11 conductors, 25 Å of each crystal in the slab changed the resistance by at most 0.5%. As a second code, SIESTA with TBtrans repeated 21 of our smaller general boundaries and faults in PBEsol, on the same structures and by the same formula. Of those, 9 had guests, and all were drawn at random. Our DFT code's whole resistance differed from SIESTA's by a median 0.9%, and by at most 19%.", "lab_check": "We found no usable measurement of the resistance of a boundary or fault in such a compound. On elemental metals' clean boundaries this method missed its lab check, as in earlier studies, since real polycrystals resisted up to several times as much. These energies haven't been compared with measurements.", "geometry": {"chosen": "At random, from the boundaries with unlike planes on the two sides that fit a small periodic cell, are turned by over 15° and lie over 10° from a symmetric one, leaving out those near Σ3 to Σ11. It stands for a general boundary, but isn't a draw from a real film's.", "lower grain": {"plane": "(12 -11 5)", "along_x": "[-1 -2 -2]"}, "upper grain": {"plane": "(16 -3 -5)", "along_x": "[-1 -2 -2]"}, "disorientation_deg": 46.4, "that_smallest_equivalent_rotation's_axis_from_the_boundary's_normal_deg": 90, "sigma": 29, "largest_strain_of_either_grain_in_the_plane_percent": 0.0, "r²SCAN_lattice_constants_A": [2.979, 2.979, 2.979]}, "doubts": ["Some of these results are doubtful; see the notes after them."], "energy_J_m2": {"r²SCAN": 1.65, "PBEsol": 1.61, "RPBE": 1.4}, "resistance": {"r²SCAN": {"specific_resistance_fOhm_m2": 4.53, "conductance_per_fOhm_m2": 0.1464, "perfect_crystal's_ballistic_conductance_per_fOhm_m2": {"lower grain": 0.421, "upper grain": 0.449}, "percent_of_channels_reflected": {"lower grain": 65.2, "upper grain": 67.4}, "percent_that_must_reflect_for_want_of_a_channel_at_the_same_wavevector_of_this_cell": {"lower grain": 4.0, "upper grain": 10.0}, "change_in_the_resistance_on_every_other_k_point_percent": 5.3}, "PBEsol": {"specific_resistance_fOhm_m2": 4.37, "conductance_per_fOhm_m2": 0.1512, "perfect_crystal's_ballistic_conductance_per_fOhm_m2": {"lower grain": 0.431, "upper grain": 0.458}, "percent_of_channels_reflected": {"lower grain": 65.0, "upper grain": 67.0}, "percent_that_must_reflect_for_want_of_a_channel_at_the_same_wavevector_of_this_cell": {"lower grain": 4.0, "upper grain": 10.0}, "change_in_the_resistance_on_every_other_k_point_percent": 5.5}, "LAK": {"specific_resistance_fOhm_m2": 4.79, "conductance_per_fOhm_m2": 0.1394, "perfect_crystal's_ballistic_conductance_per_fOhm_m2": {"lower grain": 0.404, "upper grain": 0.435}, "percent_of_channels_reflected": {"lower grain": 65.5, "upper grain": 67.9}, "percent_that_must_reflect_for_want_of_a_channel_at_the_same_wavevector_of_this_cell": {"lower grain": 3.0, "upper grain": 10.0}, "change_in_the_resistance_on_every_other_k_point_percent": 4.7}}, "its_range_across_methods_as_percent_of_their_mean": 9.3, "resistivity_that_one_such_boundary_across_a_line_every_10_nm_would_add_uOhm_cm": {"r²SCAN": 45.3, "PBEsol": 43.7, "LAK": 47.9}, "resistance_over_that_of_a_wall_that_scatters_every_electron_at_random": {"r²SCAN": 2.0, "PBEsol": 1.9, "LAK": 2.0}, "copper_by_the_same_methods": {"of": "the same boundary", "specific_resistance_fOhm_m2": {"r²SCAN": 0.18, "PBEsol": 0.18, "LAK": 0.185}, "this_one's_over_that": {"r²SCAN": 25, "PBEsol": 24, "LAK": 26}}, "another_form_of_this_boundary": {"about": "In r²SCAN, the highest form on which one of the searches ended, as the relaxation's mesh ranked them.", "energy_J_m2": 1.67, "specific_resistance_fOhm_m2": 3.83}, "the_boundary": {"about": "In r²SCAN, against the perfect crystal with as many atoms. An atom is disturbed if its dozen or so nearest neighbours lie, as a root mean square, over 0.26 Å from their places on either side, where one of the wrong element counts as missing.", "repeat's_area_A2": 151.1, "excess_volume_A3_per_A2": 0.41, "disturbed_atoms_per_nm2": 37.7, "thickness_of_their_layer_A": 5.8, "change_in_pairs_within_2.78_A_per_nm2": {"Al–Al": 6.0, "Al–Rh": -30.4, "Rh–Rh": 1.3}, "shortest_distances_A": {"Al–Al": {"here": 2.6, "in_the_bulk": 2.98}, "Al–Rh": {"here": 2.36, "in_the_bulk": 2.58}, "Rh–Rh": {"here": 2.67, "in_the_bulk": 2.98}}, "roomiest_hole's_distance_to_its_atoms_A": {"here": 2.1, "in_the_bulk": 1.67}}, "structure": {"repeat_in_the_plane_A": [[8.9356, 0.0, 0.0], [-3.9714, 16.9076, 0.0]], "lower_crystal": {"fills_the_heights_below_A": 0.0, "vectors_A": [[-8.9356, 0.0, 0.0], [3.9714, -16.9076, 0.0], [-2.9785, 2.9734, 0.1749]], "atoms_A": [["Rh", -2.482, 15.421, -0.087], ["Al", -4.964, 15.887, 0.437]]}, "atoms_between_A": [["Rh", 7.445, 1.491, 0.082], ["Al", 0.993, 9.947, 0.092], ["Rh", 4.467, 4.459, 0.258], ["Al", -1.984, 12.914, 0.27], ["Rh", 1.487, 7.432, 0.438], ["Al", 3.972, 15.884, 0.445], ["Rh", -1.488, 10.413, 0.601], ["Al", 4.968, 1.966, 0.604], ["Rh", 4.468, 13.379, 0.789], ["Al", 1.985, 4.922, 0.793], ["Rh", 1.491, 16.355, 0.962], ["Al", -0.99, 7.898, 0.967], ["Rh", 2.484, 2.428, 1.124], ["Al", 4.966, 10.885, 1.138], ["Rh", -0.492, 5.383, 1.301], ["Al", 1.984, 13.842, 1.326], ["Al", -0.989, 16.83, 1.465], ["Rh", 5.464, 8.371, 1.469], ["Rh", 2.481, 11.349, 1.661], ["Al", -0.005, 2.89, 1.674], ["Rh", -0.493, 14.309, 1.826], ["Al", 5.956, 5.852, 1.847], ["Rh", 0.49, 0.388, 1.986], ["Al", 2.985, 8.85, 1.997], ["Rh", 6.448, 3.361, 2.183], ["Al", -0.006, 11.808, 2.223], ["Rh", 3.473, 6.319, 2.333], ["Al", -2.983, 14.771, 2.371], ["Rh", 0.493, 9.312, 2.523], ["Al", 6.961, 0.866, 2.54], ["Rh", -2.48, 12.277, 2.717], ["Al", 3.969, 3.823, 2.757], ["Rh", 3.479, 15.236, 2.873], ["Al", 0.988, 6.781, 2.891], ["Rh", 4.48, 1.332, 3.027], ["Al", -1.96, 9.798, 3.032], ["Rh", 1.489, 4.289, 3.24], ["Al", 3.97, 12.731, 3.278], ["Rh", -1.471, 7.24, 3.369], ["Al", 0.995, 15.721, 3.408], ["Rh", 4.481, 10.251, 3.557], ["Al", 1.998, 1.817, 3.571], ["Rh", 1.484, 13.212, 3.758], ["Al", -1.001, 4.739, 3.792], ["Rh", -1.5, 16.193, 3.839], ["Al", 4.97, 7.737, 3.881], ["Rh", -0.508, 2.264, 4.093], ["Al", 1.985, 10.728, 4.146], ["Rh", 5.458, 5.228, 4.271], ["Al", -0.999, 13.645, 4.329], ["Rh", 2.459, 8.201, 4.363], ["Al", 4.955, 16.661, 4.436], ["Rh", -0.495, 11.189, 4.677], ["Al", 5.974, 2.742, 4.746], ["Rh", 5.478, 14.104, 4.81], ["Al", 2.976, 5.655, 4.852], ["Rh", 6.458, 0.218, 4.93], ["Al", 0.01, 8.684, 4.991], ["Rh", 3.501, 3.204, 5.193], ["Rh", 0.507, 6.122, 5.324], ["Rh", 6.475, 9.145, 5.364], ["Al", 6.02, 11.63, 5.372], ["Al", 2.957, 14.545, 5.391], ["Al", 4.026, 0.769, 5.419], ["Rh", 3.544, 12.104, 5.687], ["Rh", 0.479, 15.103, 5.751], ["Al", 1.079, 3.658, 5.863], ["Al", 6.89, 6.58, 5.895], ["Rh", 1.425, 1.203, 5.902], ["Al", 3.915, 9.674, 5.956], ["Rh", 4.422, 7.157, 6.191], ["Rh", 7.536, 4.134, 6.209], ["Al", -2.028, 15.584, 6.218], ["Al", 1.147, 12.623, 6.335], ["Rh", 1.413, 10.11, 6.54], ["Al", 7.902, 1.693, 6.673], ["Rh", 4.404, 15.962, 6.759], ["Al", 1.915, 7.51, 6.785], ["Rh", -1.283, 13.085, 6.862], ["Al", 5.168, 4.672, 6.92], ["Rh", 5.47, 2.164, 7.217], ["Rh", -0.599, 7.955, 7.276], ["Al", 1.874, 16.311, 7.3], ["Rh", 2.719, 5.019, 7.42], ["Al", 5.272, 13.503, 7.431], ["Al", -1.023, 10.654, 7.527], ["Rh", 3.379, 0.206, 7.623], ["Al", 5.81, 8.823, 7.628], ["Al", 0.227, 5.363, 7.893], ["Al", 0.879, 0.515, 8.214], ["Rh", 3.347, 8.908, 8.219], ["Rh", 2.95, 13.439, 8.245], ["Al", 2.796, 2.611, 8.46], ["Al", -1.293, 15.109, 8.667], ["Rh", 5.288, 11.125, 8.714], ["Rh", 5.161, 6.728, 8.723], ["Al", 0.871, 9.064, 8.849], ["Rh", 7.293, 0.515, 8.872], ["Al", 0.573, 13.095, 8.966], ["Rh", 7.062, 4.66, 9.031], ["Al", 2.708, 11.119, 9.253], ["Al", 2.716, 6.759, 9.298], ["Rh", 5.159, 15.254, 9.353], ["Al", 4.804, 0.608, 9.487], ["Rh", 0.306, 2.596, 9.536], ["Rh", -1.703, 8.94, 9.559], ["Al", 4.599, 4.531, 9.674], ["Rh", -1.807, 13.057, 9.786], ["Al", 2.658, 15.241, 9.912], ["Rh", 0.2, 6.805, 9.957], ["Al", 6.684, 2.546, 10.153], ["Al", 4.757, 8.864, 10.19], ["Rh", 2.265, 0.398, 10.222], ["Rh", 0.223, 10.972, 10.31], ["Al", 4.613, 13.019, 10.329], ["Rh", 2.185, 4.574, 10.387], ["Al", 6.703, 6.653, 10.608], ["Rh", 0.219, 15.152, 10.678], ["Al", 8.713, 0.397, 10.862], ["Rh", 2.232, 8.815, 10.888], ["Al", -2.301, 10.903, 10.932], ["Rh", 4.168, 2.462, 11.008], ["Al", -0.311, 4.548, 11.049], ["Rh", 2.173, 12.996, 11.094], ["Al", -2.277, 15.063, 11.34], ["Rh", 4.191, 6.624, 11.411], ["Rh", 6.17, 0.305, 11.561], ["Al", -0.257, 8.744, 11.565], ["Al", 1.679, 2.402, 11.631], ["Rh", 4.16, 10.859, 11.661], ["Al", -0.317, 12.942, 11.838], ["Rh", 6.148, 4.468, 11.861], ["Al", 1.689, 6.555, 11.985], ["Rh", 4.162, 15.03, 12.069], ["Al", 3.697, 0.227, 12.251], ["Rh", 6.167, 8.686, 12.269], ["Al", 1.683, 10.799, 12.352], ["Rh", 8.131, 2.341, 12.401], ["Al", 3.639, 4.424, 12.524], ["Rh", -2.798, 12.865, 12.562], ["Al", 1.692, 14.965, 12.722], ["Rh", -0.798, 6.511, 12.76], ["Al", 3.686, 8.619, 12.929], ["Rh", 1.196, 0.17, 12.947], ["Al", 5.645, 2.278, 13.075], ["Rh", -0.81, 10.723, 13.121], ["Al", 3.653, 12.82, 13.22], ["Rh", 1.176, 4.358, 13.241], ["Al", 5.66, 6.45, 13.44], ["Rh", -0.811, 14.914, 13.475], ["Al", 7.645, 0.111, 13.616], ["Rh", 1.192, 8.562, 13.637], ["Al", 5.638, 10.665, 13.771], ["Rh", 3.156, 2.209, 13.821], ["Rh", 1.181, 12.756, 13.944], ["Al", 7.626, 4.304, 13.947], ["Al", -3.293, 14.85, 14.131], ["Rh", 3.156, 6.398, 14.151], ["Al", -1.297, 8.5, 14.328], ["Rh", 5.156, 0.049, 14.332], ["Al", 0.678, 2.152, 14.482], ["Rh", 3.16, 10.603, 14.494], ["Al", -1.316, 12.698, 14.657], ["Rh", 5.143, 4.243, 14.663], ["Al", 0.68, 6.337, 14.827], ["Rh", 3.154, 14.795, 14.849], ["Rh", 5.148, 8.444, 15.029], ["Al", 2.666, -0.008, 15.031], ["Al", 0.678, 10.542, 15.19], ["Rh", 7.124, 2.088, 15.209], ["Rh", 5.141, 12.636, 15.35], ["Al", 2.654, 4.185, 15.359], ["Al", 0.671, 14.734, 15.536], ["Rh", 7.125, 6.282, 15.548], ["Rh", -3.791, 16.838, 15.712], ["Al", 2.665, 8.383, 15.725], ["Al", 4.642, 2.029, 15.901], ["Rh", -1.814, 10.483, 15.909]], "upper_crystal": {"fills_the_heights_above_A": 15.98, "vectors_A": [[8.9356, 0.0, 0.0], [-3.9714, 16.9076, 0.0], [1.9857, -6.3549, 0.1749]], "atoms_A": [["Rh", 0.174, 4.126, 16.068], ["Al", -2.308, 4.067, 16.768]]}}, "notes_on_the_results": {"doubts": ["In r²SCAN another form, within 0.02 J/m² of this one, resists 15% less.", "In LAK: a crystal's potential in the slab strays from its bulk's by over 0.15 eV somewhere, so the slab may be too short."]}, "run_times": ["r²SCAN relaxation of the bulk, in our DFT code (2 atoms): 7 s on 16 vCPUs (AMD EPYC).", "search for the boundary's low forms, on the learned potentials NEP89, PET-MAD-XS and PET-MAD, 5 runs: 8,744 to 8,871 s each on 32 vCPUs (AMD EPYC).", "anneals by molecular dynamics, and relaxations with a learned potential, and not DFT, 3 runs (342 to 370 atoms): 637 to 812 s each on one shared H100.", "r²SCAN relaxation of a form of the boundary, in our DFT code, 18 runs (342 to 370 atoms): 14 to 28 s each on one H100.", "r²SCAN single points of the grains' perfect crystals, in our DFT code, 2 runs (2 atoms): 6 to 15 s each on one H100.", "r²SCAN single point of the bicrystal, in our DFT code, 2 runs (342 to 356 atoms): 117 to 118 s each on one H100.", "PBEsol relaxation of the bulk, in our DFT code (2 atoms): 8 s on one H200.", "PBEsol single point of the bicrystal, in our DFT code (356 atoms): 79 s on one H100.", "PBEsol single points of the grains' perfect crystals, in our DFT code (2 atoms): 17 s on one H100.", "RPBE relaxation of the bulk, in our DFT code (2 atoms): 7 s on one H200.", "RPBE single point of the bicrystal, in our DFT code (356 atoms): 82 s on one H100.", "RPBE single points of the grains' perfect crystals, in our DFT code (2 atoms): 13 s on one H100.", "r²SCAN transmission in our DFT code, 2 runs (516 to 522 atoms): 578 to 599 s each on one H100.", "PBEsol transmission in our DFT code (522 atoms): 350 s on one H100.", "LAK transmission in our DFT code (522 atoms): 834 s on one H100."]}